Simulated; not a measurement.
{"formula": "SrSi7N10", "space_group": "Pc", "property": "point defect", "of": {"defect": "Si on N's site", "site": ["N", "2a", 0.2037, 0.156, 0.3335]}, "method": {"name": "HSE06 supercell at one k-point, with the atoms held where r²SCAN left them after a search in PBEsol, and corrected for its size", "program": "VASP 6.6.1, with our DFT code for the band gap and the permittivities, and pydefect 0.10.1 for the correction"}, "notes": ["The remaining notes are on the crystal's structure and ground state.", "The gap in r²SCAN is typically 20 to 30% too narrow, by our tests."], "caution": "Some of these results are doubtful; see the notes after them.", "structure": {"cell": {"a": 6.835, "b": 6.729, "c": 9.61, "beta": 106.11}, "sites": [["Sr", "2a", 0.005, 0.0507, 0.0054], ["Si", "2a", 0.1015, 0.3761, 0.3556], ["Si", "2a", 0.2852, 0.3654, 0.6721], ["Si", "2a", 0.4121, 0.0258, 0.3372], ["Si", "2a", 0.467, 0.3708, 0.9773], ["Si", "2a", 0.5972, 0.0267, 0.649], ["Si", "2a", 0.6548, 0.3805, 0.2811], ["Si", "2a", 0.8419, 0.395, 0.5913], ["N", "2a", 0.0635, 0.3821, 0.532], ["N", "2a", 0.2037, 0.156, 0.3335], ["N", "2a", 0.2471, 0.416, 0.8405], ["N", "2a", 0.3827, 0.1317, 0.6879], ["N", "2a", 0.4524, 0.4619, 0.1411], ["N", "2a", 0.5043, 0.1175, 0.9931], ["N", "2a", 0.6319, 0.1298, 0.3006], ["N", "2a", 0.6644, 0.4986, 0.4406], ["N", "2a", 0.7952, 0.1659, 0.6437], ["N", "2a", 0.872, 0.422, 0.2263]], "relaxed_in": "r²SCAN", "starting_structure": "a calculated one from the Materials Project"}, "values": {"host_band_gap_eV": 5.32, "stable_charges": [3, 2, 1, 0, -1], "further_charges_may_be_stable": true, "transition_levels": [{"charges": "+3/+2", "above_valence_band_eV": 0.98, "below_conduction_band_eV": 4.35}, {"charges": "+2/+1", "above_valence_band_eV": 1.09, "below_conduction_band_eV": 4.24}, {"charges": "+1/0", "above_valence_band_eV": 2.32, "below_conduction_band_eV": 3.01}, {"charges": "0/-1", "above_valence_band_eV": 2.99, "below_conduction_band_eV": 2.33}]}, "ground_state": {"method": "r²SCAN", "program": "our DFT code", "energy_above_hull_meV_per_atom": 16, "magnetic_order": "none"}, "notes_on_the_results": {"notes": ["Charges from +3 to −1 were calculated, in a supercell of 72 atoms whose images lie 9.6 Å apart. There, at one mean-value k-point, away from Γ, VASP relaxed 18 defect structures with PBEsol, and then, with r²SCAN, the best at each charge that the defect held. A relaxation stops, often at its first step in the second functional, once it is predicted to gain under 4 meV more in the first or 8 meV in the second, and that gain is counted. One that runs out of steps may have up to 50 meV left. The size correction (after Kumagai and Oba) uses a static permittivity of 9 to 25 by axis. Of three sites it is on the one that is lowest at a charge of −1, by 1.10 and 2.13 eV in PBEsol. Its other charges were started only there, and on another site its levels may differ. Of the ten sites that N has, only three were calculated.", "VASP then ran HSE06 on five of the defect's structures and on the perfect cell, with the atoms held. Those are the states that were stable in r²SCAN or might become so, and the hybrid hasn't tested any other charge. The valence-band top is the perfect cell's highest level, moved by r²SCAN's step from its k-point to the true top, and the gap of 5.3 eV is HSE06's by our DFT code.", "As the Fermi level rises through the gap, the defect's charge seems to go from +3 to +2, then +1, then 0, then −1. (+3/+2) lies 0.98 eV above the valence-band top and 4.35 eV below the conduction-band bottom. (+2/+1) lies 1.09 eV above the valence-band top and 4.24 eV below the conduction-band bottom. (+1/0) lies 2.32 eV above the valence-band top and 3.01 eV below the conduction-band bottom. (0/−1) lies 2.99 eV above the valence-band top and 2.33 eV below the conduction-band bottom.", "Counting from the valence-band top, the study from r²SCAN's energies, in the same gap, has (+3/+2) at 0.95 eV; (+2/+1) at 1.20 eV; (+1/0) at 2.22 eV; (0/−1) at 3.06 eV.", "At a charge of −1, it has 2 Si at 2.18 Å and 2 Sr at 3.04 to 3.10 Å, where N had 2 Si at 1.67 Å and 2 Sr at 2.78 to 3.15 Å, and lies 0.7 Å off the site. At a charge of 0, with one unpaired electron and 61% of the atoms' spin on one Si, it has 2 Si at 2.21 Å and 1 Sr at 3.06 Å, where N had 2 Si at 1.67 Å and 1 Sr at 2.78 Å, and lies 0.6 Å off the site. At a charge of +1, it has 1 N at 2.10 Å and 2 Si at 2.24 to 2.27 Å, where N had 2 Si at 1.67 Å, and lies 1.1 Å off the site, and one Sr atom has moved 1.1 Å away from the defect's site. At a charge of +2, with one unpaired electron and 57% of the atoms' spin on one Si, it has 1 N at 1.91 Å and 2 Si at 2.24 to 2.29 Å, where N had 2 Si at 1.67 Å, and lies 1.1 Å off the site, and one Sr atom has moved 1.0 Å away from the defect's site. At a charge of +3, it has 2 N at 1.82 to 1.96 Å, where N had 2 Si at 1.67 Å (of which 2 Si are now 2.39 to 3.12 Å away), and lies 2.0 Å off the site, and one Sr atom has moved 1.3 Å off its site.", "At a charge of +3 it has moved so far that it is really an interstitial beside a vacancy. Only the nearest neighbours are listed, so longer bonds may be left out.", "The study in r²SCAN has these doubts, which the hybrid hasn't tested. A separate search, for the crystal's doping limits, found this defect lower, with a formation energy at the valence-band top of 11.47 eV at a charge of −2 and 16.34 eV at −3, though perhaps on another site. So a stable charge or a level may be missing or wrong here.", "The charge +2 is stable by only 0.06 eV, which is within this method's error, so it may not be stable at all. HSE06 often makes so wide a gap too narrow, by a few tenths of an eV or, in the widest, by over 2 eV, so levels may lie further from one edge or both than is given, and one just inside the true gap may be missed."], "on_the_method": {"known_error": "This sort of defect wasn't checked systematically, but donors' levels deeper than 0.1 eV were 0.3 eV from measured ones on average, and anion vacancies' 0.5 eV."}}, "run_times": {"this_property": ["Our DFT code, r²SCAN single point (36 atoms, 24 k-points): 22 s on 4 vCPUs (AMD EPYC).", "Our DFT code, HSE06 single point with band energies (36 atoms, 12 k-points, bands at 1 k-point): 1.8 min on 16 vCPUs (AMD EPYC).", "Our DFT code, r²SCAN single point with band energies (36 atoms, 48 k-points, bands at 4 k-points): 13 s on 16 vCPUs (AMD EPYC).", "Our DFT code, r²SCAN DFPT Γ-point phonons, permittivity and Born charges with their ground state (36 atoms, 24 k-points, further k-points of its own for the field's response): 1.7 min on 16 vCPUs (AMD EPYC).", "pydefect, finite-size charge corrections, 23 runs: 2 to 3 s each on 4 vCPUs (AMD EPYC), summing to 62 s.", "Its runs, timed or not, include those on the perfect crystal, and the semilocal search for the defect's structures."]}}